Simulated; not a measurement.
{"formula": "Cs2AgMnSe4", "space_group": "Fddd", "property": "orbital make-up of the electronic states", "method": {"name": "r²SCAN+rVV10, with Löwdin's projections of the states", "program": "our DFT code", "known_error": "In our tests on 61 crystals, our DFT code and VASP agreed within 0.05 eV on a centre and 1 point on a share nine times in ten, but another choice of orbitals often changes a share by 10 to 60% of itself, and typically moves a centre by 0.1 eV, or by 0.3 for an early metal's d and 0.7 for a metal's p."}, "notes": ["Our DFT code projects the states on free atoms' orbitals, made orthogonal by Löwdin's method, and our own script averages over energy, so counts and shares are approximate.", "A shell's centre is the mean energy of the middle 80% of its filled states, over all its element's atoms, and its marks are the means around their 10% and 90% points. Its count includes its share of the bonds, so a formally empty shell has one too.", "Energies are from the Fermi level, and states are counted down to −12 eV, or −17 for Cs 5p and Se 4p. A shell may have gaps between its marks, so its centre is a mean and needn't be a level. Weight in a distant band can pull a mark far out, and the centre too.", "Densities of states are of both spins, and are converged to about 5%, except beside narrow peaks and in dips. Those at the Fermi level are averaged over about 0.1 eV, so beside a steep edge they take in its tail.", "The empty d shell of Cs isn't projected on, though those of Ca, Sr and Ba are. So the other atoms' figures take in part of that weight, and can read up to about a fifth higher than they would beside one of those three.", "The rest of the states lies in shells that aren't named, such as most elements' outer s, or in no orbital, as between the atoms. Most metals' empty p shells aren't projected on, so their neighbours' counts and shares take in part of that weight.", "These states are calculated without spin–orbit coupling, which would split Cs 5p and Se 4p.", "The remaining notes are on the crystal's structure and ground state.", "r²SCAN+rVV10 can give a metal moments that are too large, or that the real one lacks, and can choose the wrong order."], "caution": "The crystal's structure or ground state is in some doubt; see the notes after the results.", "values": {"filled_shells": {"Cs 5p": {"electrons_per_atom": 6.0, "centre_eV": -8.44, "lower_mark_eV": -8.6, "upper_mark_eV": -8.3}, "Ag 4d": {"electrons_per_atom": 9.7, "centre_eV": -4.18, "lower_mark_eV": -4.8, "upper_mark_eV": -2.1}, "Mn 3d": {"electrons_per_atom": 5.5, "centre_eV": -3.03, "lower_mark_eV": -4.2, "upper_mark_eV": -1.2}, "Se 4p": {"electrons_per_atom": 4.7, "centre_eV": -2.33, "lower_mark_eV": -4.4, "upper_mark_eV": -0.6}}, "states_at_the_fermi_level_per_eV_per_atom": 0.091, "mean_states_per_eV_per_atom_in_ranges_from_the_fermi_level": {"−1.5 to 0 eV": 0.65, "−0.3 to 0 eV": 0.18, "0 to 0.3 eV": 0.16, "0 to 1.5 eV": 0.26}, "shares_at_the_fermi_level_percent": {"Se 4p": 73, "Mn 3d": 16, "Ag 4d": 6, "the rest": 5}, "states_at_the_fermi_level_per_eV_per_atom_of_its_element": {"Ag 4d": 0.041, "Mn 3d": 0.12, "Se 4p": 0.13}}, "structure": {"origin_choice": 2, "cell": {"a": 6.081, "b": 13.935, "c": 24.163}, "sites": [["Cs", "16g", 0.125, 0.125, 0.3044], ["Ag", "8a", 0.125, 0.125, 0.125], ["Mn", "8b", 0.125, 0.125, 0.625], ["Se", "32h", 0.0841, 0.2803, 0.8184]], "relaxed_in": "r²SCAN+rVV10", "starting_structure": "a calculated one from the Alexandria database"}, "ground_state": {"method": "r²SCAN+rVV10", "program": "our DFT code", "energy_above_hull_meV_per_atom": 103, "magnetic_order": "ferromagnetic"}, "notes_on_the_results": {"notes": ["Within 1.5 eV of the Fermi level the density of states, per eV and atom and averaged over about 0.1 eV, is highest (1.27) at −0.90 eV. It stays above half of that from −1.13 to −0.43 eV. Within 1.5 eV of the Fermi level it is lowest (0.023) at +1.30 eV.", "The remaining notes are on the crystal's structure and ground state.", "The gap depends on the magnetic order: on the k-points of the final runs in r²SCAN+rVV10, an order with opposed spins at +6.1 meV per Mn has a gap of about 0.3 eV, where the given order has none.", "The ground state's bands, in r²SCAN+rVV10, touch or overlap only slightly, and that functional can close a real gap."]}, "run_times": {"this_property": ["Our DFT code, r²SCAN+rVV10 single point with density of states (16 atoms, 7×7×7 k-mesh, 12×12×12 k-mesh for the density of states, spin-polarised): 14 min on 16 vCPUs (Intel Xeon)."]}}